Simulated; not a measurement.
{"film": "amorphous In–Ga–Zn oxide (In:Ga:Zn = 4:1:1)", "defect": "one H in an oxygen vacancy", "method": "Plane-wave PAW DFT in VASP 6.6.1, with the potentials In_d, Ga_d_GW, Zn, O and H, at 450 eV, in a periodic amorphous cell of about 72 metal atoms, made self-consistent at the one k-point (¼, ¼, ¼). Each run begins with a rough one in PBEsol, which in a charged cell gives a BRMIX warning, as it starts from neutral atoms. Every run is a single point at a structure that r²SCAN relaxed in our DFT code, in a cell that a learned potential had quenched. A defect's structure is a minimum from a search about one site. It needn't be the lowest there, nor its charge the stable one. The cell has one defect for about 100 O, and a uniform background cancels any charge. Its O are matched to the perfect film's by the least movement, which also names any vacant site, and a distance from the defect is from the nearest of that site and its H. r²SCAN and LAK are meta-GGAs, and HSE06 is a screened hybrid. A shift is a core electron's binding energy, as XPS sees it, less its element's mean in the perfect cell. An initial-state shift has no hole, and is that of the depth of r²SCAN's 1s level, for the metals too. A shift with the hole comes from the cost in total energy of taking an electron from one atom's O 1s, In 3d, Ga 2p or Zn 2p shell and out of the cell, while the valence electrons relax, without spin, and the atoms and the other core electrons are held. That cost less the 1s level's depth is set against its mean over eight O, or two atoms of that metal, drawn at random from the perfect cell, and the difference is added to the initial-state shift. A defect's cell is aligned with the perfect one on the levels of the half of the atoms that lie furthest from the defect. The atoms described are any hydroxyl's O, the nearest metal to any H on metal and, where electrons are trapped, the nearby metal or pair of metals whose spheres gain most s electrons in r²SCAN. Beside an H, those must also match the metals that hold the electrons in our DFT code. If that leaves no O or no metal, the most changed one is added, which is that within 4 Å whose 1s level the defect moves most, up or down. In, Ga and Zn count as bonded to O within 2.65, 2.35 and 2.5 Å, and to H within 2.45, 2.2 and 2.25, and H to O within 1.3.", "film's_making": "The film is modelled by 7 cubic, periodic and stoichiometric cells of 174 atoms, with no surface and no hydrogen of their own. A learned potential cooled each from a melt, at 10 K/ps from 1,900 to 700 K, at no pressure. 1 more of this film's cells was dropped for beginning to crystallise. r²SCAN relaxed the cells to zero pressure, though a cube keeps a shear stress of about 1 GPa, and aged them: it put a vacancy (neutral, and +2) or a proton at each O, or a hydride beside each metal atom, relaxed, undid that and relaxed again, and kept any form that was over 0.04 eV lower with no O–O or metal–metal bond. A wider search can still find lower ones. A sputtered or ALD film isn't made so, and its structure may differ.", "known_errors": "An initial-state shift can have the wrong sign beside a defect: in our first 450 or so defects, r²SCAN's hole added 0.4 to 1.0 eV at a hydroxyl, and took 0.3 to 1.0 eV from a metal with trapped electrons, 0.2 ± 0.1 from a hydride's metal and 0.1 ± 0.2 from an O beside a vacancy. Beside a charged defect that was alone, with no free carriers, the shifts would be roughly 0.2 eV higher for each positive charge and lower for each negative one, which can be 100% of them, and that isn't added. The few drawn atoms leave the zero of the shifts with a hole unsure by about 0.04 eV, or 8% of a shift of 0.5 eV. In five defects' cells, a cutoff of 600 eV or four k-points moved r²SCAN's shifts by at most 0.01 eV, or 2% of their mean size. Between gases, such shifts were within about 5% of those of PySCF with all electrons, though each metal had only two or three gases. No larger cell was tried, and no second code has repeated a film.", "lab_check": "Against hydroxyls' measured O 1s shifts in eight crystalline hydroxides and oxyhydroxides, r²SCAN's were 14% (0.16 eV) off on average, mostly too small, which passes our bar of 25%. LAK's and HSE06's were 12% off. In amorphous InGaZnO₄, ZnGa₂O₄ and ZnAl₂O₄, seven separations of O 1s from a metal's line, less the same in that metal's own oxide, were 92% (0.23 eV) off in r²SCAN, which misses that bar, though the sources themselves scatter by 0.1 to 0.3 eV. The shifts of metal–metal bonds in GaSe and InSe had the right sign and were 33% too small, but are too few for a test. No shift at a vacancy or a hydride was checked.", "series": "XPS shifts: single H atoms in oxygen vacancies in amorphous In–Ga–Zn oxide (In:Ga:Zn = 4:1:1)", "cell": {"name": "cell 2, site 136", "atoms_with_no_defect": "In48 Ga12 Zn12 O102", "side_Å": 13.23, "film's_density_g/cm³": 6.37}, "charge": "−1", "hydrogen_is": "H on metal", "metals_about_the_vacant_site_in_the_perfect_film": "In4", "atoms_within_4_Å_of_the_defect_or_described_below,_by_their_numbers_in_this_cell,_xyz_in_Å": "the vacant site: -1.66 2.86 1.75; H 173: 0.00 0.00 0.00; Ga 54: -1.92 4.37 2.40; In 30: -3.05 2.37 0.82; O 135: -1.52 1.06 1.77; In 35: -0.05 2.78 0.93; In 31: -1.72 -0.61 0.29; In 27: 1.80 0.14 0.79; O 162: 1.57 1.82 -0.53; O 138: 0.08 -0.03 -2.50; Zn 68: 0.61 -1.76 -1.75; O 156: -0.58 -2.49 -0.26; O 147: -3.74 4.12 2.72; O 114: 0.69 -1.13 2.30; O 99: 2.33 -1.35 -0.73; In 41: -0.05 1.93 -2.30; O 131: -2.81 0.98 -0.71; O 86: -3.69 3.97 -0.27; O 98: -0.62 3.50 -1.08; O 132: -1.24 4.88 4.04; O 72: -1.64 5.92 1.34; O 126: 1.20 1.65 2.36; In 8: -0.26 0.52 3.49; O 136: 1.24 4.30 1.49; O 87: -4.77 1.72 1.78; In 44: 0.33 -3.08 1.51; Zn 67: -2.57 5.49 -0.53; O 167: -3.09 -1.54 -1.17; O 113: -1.05 1.78 5.18; Ga 49: -5.12 2.79 3.24; O 140: -3.16 -1.48 1.78; O 104: 3.44 -0.75 1.81", "about_this_form": ["A wider search in r²SCAN has since found a lower form at this site and charge.", "In r²SCAN this form's highest filled level lies over the conduction edge or within 0.3 eV of it, so in a larger cell the band may take its electrons.", "Its H is bonded as at charge +1, and metals nearby trap the two further electrons. Except in Ga-rich films with no In, such forms nearly always lie over their site's form at +1 in HSE06, even with the Fermi level at the conduction edge."], "atoms": [{"line": "O 1s of atom 138", "is": "the most changed O within 4 Å", "neighbours_(and_how_many_O_each_metal_has)": "Zn at 1.89 Å (4 O), Zn at 1.96 Å (5 O), In at 1.98 Å (5 O)", "from_the_defect_Å": 2.5, "in_the_perfect_film": "Zn at 1.97 Å (4 O), In at 2.04 Å (5 O), Zn at 2.16 Å (6 O), In at 2.29 Å (6 O)", "moved_from_there_Å": 0.65, "initial-state_shift_in_r²SCAN_eV": -0.67, "of_which_the_change_from_the_perfect_film_eV": -0.72, "shift_with_the_hole_eV": {"r²SCAN": -0.7, "LAK": -0.75, "HSE06": -0.76}}, {"line": "In 3d of atom 31", "is": "the nearest metal to an H on metal", "neighbours": "O at 2.17, 2.21, 2.24, 2.25 and 2.26 Å; H at 1.85 Å; nearest metal Ga at 3.20 Å", "from_the_defect_Å": 1.85, "in_the_perfect_film": "O at 2.05, 2.13, 2.14, 2.14, 2.29 and 2.63 Å; nearest metal Ga at 3.08 Å", "moved_from_there_Å": 0.49, "initial-state_shift_in_r²SCAN_eV": 0.17, "of_which_the_change_from_the_perfect_film_eV": 0.32, "shift_with_the_hole_eV": {"r²SCAN": -0.07, "LAK": -0.06, "HSE06": -0.09}}, {"line": "Ga 2p of atom 54", "is": "a metal with a share of the trapped electrons", "neighbours": "O at 1.85, 1.87 and 1.90 Å; nearest metal In at 2.79 Å", "from_the_defect_Å": 1.66, "in_the_perfect_film": "O at 1.81, 1.82, 1.83 and 1.89 Å; nearest metal In at 3.06 Å", "moved_from_there_Å": 0.24, "s_electrons_gained_in_r²SCAN": 0.08, "initial-state_shift_in_r²SCAN_eV": 0.08, "of_which_the_change_from_the_perfect_film_eV": 0.39, "shift_with_the_hole_eV": {"r²SCAN": -0.64, "LAK": -0.69, "HSE06": -0.68}}, {"line": "In 3d of atom 35", "is": "a metal with a share of the trapped electrons", "neighbours": "O at 2.07, 2.21, 2.21, 2.38 and 2.42 Å; nearest metal Ga at 2.86 Å", "from_the_defect_Å": 1.81, "in_the_perfect_film": "O at 2.05, 2.08, 2.17, 2.18, 2.26 and 2.27 Å; nearest metal In at 3.05 Å", "moved_from_there_Å": 0.29, "s_electrons_gained_in_r²SCAN": 0.06, "initial-state_shift_in_r²SCAN_eV": 0.38, "of_which_the_change_from_the_perfect_film_eV": 0.81, "shift_with_the_hole_eV": {"r²SCAN": -0.12, "LAK": -0.14, "HSE06": -0.17}}], "other_atoms_within_4_Å": {"columns": "the atom (and its neighbours), its distance from the defect in Å, its initial-state shift in r²SCAN, and the change in that from the perfect film, in eV", "rows": ["In 30 (4 O) 1.74 -0.04 0.22", "O 135 (In4) 1.81 -0.28 0.07", "In 27 (5 O and 1 H, was 6 O) 1.97 0.21 0.07", "O 162 (In3Ga) 2.46 0.07 -0.26", "Zn 68 (5 O, was 6 O) 2.55 -0.34 -0.06", "O 156 (In3Zn) 2.57 0.03 -0.10", "O 147 (InGa2) 2.62 -0.28 0.05", "O 114 (In4) 2.65 -0.05 0.12", "O 99 (In2GaZn) 2.79 0.05 -0.08", "In 41 (5 O) 3.00 0.15 -0.24", "O 131 (In2Ga) 3.06 -0.26 -0.24", "O 86 (In2Zn) 3.07 -0.51 -0.15", "O 98 (In3) 3.08 0.29 0.06", "O 132 (InGaZn2) 3.08 0.04 0.08", "O 72 (In2GaZn) 3.08 0.24 -0.11", "O 126 (In4) 3.12 0.15 0.28", "In 8 (6 O) 3.23 -0.01 0.03", "O 136 (In3) 3.25 -0.47 -0.07", "O 87 (In2Ga) 3.31 0.11 -0.06", "In 44 (5 O) 3.44 0.13 0.14", "Zn 67 (4 O) 3.59 0.01 -0.09", "O 167 (In3Ga) 3.65 -0.19 -0.19", "O 113 (In2Zn2, was In2Zn) 3.65 -0.01 0.31", "Ga 49 (5 O) 3.77 -0.02 0.07", "O 140 (In4) 3.92 0.25 0.17", "O 104 (In4) 3.96 -0.01 0.08"]}, "initial-state_shifts_in_r²SCAN_of_the_cell's_101_O": {"mean_change_from_the_perfect_film_of_the_19_within_4_Å_eV": -0.04, "greatest_eV": {"here": 0.82, "at_the_same_sites_in_the_perfect_film": 0.87}, "number_over_+0.8_eV": {"here": 1, "at_the_same_sites_in_the_perfect_film": 1}}, "rough_addition_to_the_shifts_beside_the_defect_if_it_were_alone,_with_no_background_or_free_carriers,_as_a_point_charge_in_the_film's_calculated_static_permittivity_eV": -0.18, "mean_seconds_for_one_hole_on_16_vCPUs,_with_the_last_two_starting_from_r²SCAN's_orbitals": {"the start in PBEsol": 332, "r²SCAN": 499, "LAK": 618, "HSE06": 2805}, "run_times": ["r²SCAN ground state, with core levels and field gradients, in VASP, 2 runs (174 atoms): 637 to 924 s each on 16 vCPUs (AMD EPYC, Intel Xeon).", "single points with a core hole in r²SCAN, then LAK, then HSE06, in VASP, 4 runs (174 atoms): 3,470 to 5,000 s each on 16 vCPUs (AMD EPYC, Intel Xeon).", "LAK ground state, with core levels and field gradients, in VASP (174 atoms): 962 s on 16 vCPUs (AMD EPYC).", "HSE06 ground state, with core levels and field gradients, in VASP (174 atoms): 3,975 s on 16 vCPUs (AMD EPYC)."]}